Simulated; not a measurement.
{"formula": "KTlReCl6", "space_group": "P-31c", "property": "electric field gradients and quadrupole couplings", "method": {"name": "r²SCAN+rVV10", "program": "dft", "known_error": "In our tests on 74 crystals, none a known magnet or with a U, 83 quadrupole couplings lay typically 10% from the measured ones, but small ones can be far off, and in four salts with nearly degenerate d orbitals Fe's Mössbauer splittings were mostly 1.6 to 3 times too large."}, "notes": ["The gradients are for atoms at rest. Vzz is the tensor's principal value of largest size. A coupling is the size of eQVzz/h, for the isotope's tabulated quadrupole moment Q (Stone, IAEA, INDC(NDS)-0833, 2021). The gradients are calculated with harder PAW data than usual, which can change the gradients at elements other than Re by about a tenth.", "Spin–orbit coupling is left out, which can move the gradients at and beside Tl and Re. In our tests it moved some heavy elements' by next to nothing, and Bi's in Bi₂Se₃ by over half.", "The gradients are those of the magnetic state, whose order, uneven filling of the orbitals or slight distortion can give a site a gradient or an asymmetry that the structure's symmetry forbids. Where it makes a site's atoms differ, the largest is given. An NQR line leaves out the hyperfine field of that order, which would split it.", "The remaining notes are on the crystal's structure and ground state.", "Without a U, the gap in r²SCAN+rVV10 of a compound with moments on an open d shell can be several times too narrow.", "With spin–orbit coupling a gap in r²SCAN+rVV10 is usually too narrow, so it needn't be nearer the real one than the gap without.", "The magnetic orders were compared without spin–orbit coupling, which is strong on Re, and can change which is lowest.", "r²SCAN+rVV10 can choose the wrong magnetic order, or give one to a crystal that really has none."], "values": {"sites": {"K": {"Vzz_1e21_V_per_m2": 1.26, "asymmetry": 0.0, "isotope": "39K", "quadrupole_coupling_size_MHz": 1.84, "highest_NQR_line_MHz": 0.922}, "Tl": {"Vzz_1e21_V_per_m2": 4.5, "asymmetry": 0.0}, "Re": {"Vzz_1e21_V_per_m2": 0.127, "asymmetry": 0.0, "Vzz_axis": "along c", "isotope": "187Re", "quadrupole_coupling_size_MHz": 5.96, "highest_NQR_line_MHz": 1.79}, "Cl": {"Vzz_1e21_V_per_m2": 15.2, "asymmetry": 0.15, "isotope": "35Cl", "quadrupole_coupling_size_MHz": 30.1, "highest_NQR_line_MHz": 15.1}}}, "structure": {"cell": {"a": 7.453, "c": 11.207}, "sites": [["K", "2c", "1/3", "2/3", 0.25], ["Tl", "2b", 0, 0, 0], ["Re", "2d", "2/3", "1/3", 0.25], ["Cl", "12i", 0.0738, 0.4083, 0.6281]], "relaxed_in": "r²SCAN+rVV10", "starting_structure": "a calculated one from the Alexandria database"}, "ground_state": {"method": "r²SCAN+rVV10", "program": "dft", "energy_above_hull_meV_per_atom": 91, "magnetic_order": "antiferromagnetic"}, "notes_on_the_results": {"notes": ["By Löwdin's projections, Re's d orbitals hold 5.28 electrons, and dxy + dx²−y² − (dxz + dyz)/2 − dz² is +0.01, with z along the axis of Vzz. These counts move charge from anions to cations, so they compare only between sites with like neighbours, and to about 0.03 electron. A positive imbalance makes Vzz more positive, but uneven p orbitals, which aren't counted, often outweigh it."]}, "run_times": {"this_property": ["r²SCAN+rVV10 single point with electric field gradients (18 atoms, 81 k-points, spin-polarised, 800 eV cutoff): 1.8 min on 16 vCPUs (Intel Xeon).", "r²SCAN+rVV10 single point (18 atoms, 81 k-points, spin-polarised): 60 s on 16 vCPUs (Intel Xeon).", "Together these used 44 vCPU-minutes."]}}